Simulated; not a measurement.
{"series": "Responses to fields and strains: HfO2 with n uncompensated anion vacancies, in a cell of 32 formula units, as a (111) film at 0% strain", "what_changes": "the number n", "about": "These values are gathered from the members' own records, and the series may have further members that aren't given here. A pair of members is compared in the methods that have both. The methods disagree on it if two put it in opposite orders, each by more than any stated margin, and it's otherwise too close to tell if one is within that margin. Signs are counted likewise. A percentage is null where the mean size is within the margin. Agreement between methods doesn't show that they're right.", "quantities": [{"quantity": "the polar phase's static permittivity normal to the film", "methods_and_checks": ["DFT, for one domain at 0 K, from structures that the learned potential PET-MAD proposed. Each functional has its own relaxations. Against measurements, the static permittivity of stress-free cells in r²SCAN+rVV10 had errors of −31 to +145% (8 values) in HfO2 and its alloys and −11 to +27% (6 values) in ZrO2 and its alloys."], "members": [{"member": "n = 0 (Hf32O64)", "r²SCAN+rVV10": 21.0, "r²SCAN": 21.7, "PBEsol": 22.3, "LDA": 21.2}, {"member": "n = 1 (Hf32O63)", "r²SCAN+rVV10": 21.1, "r²SCAN": 21.8, "PBEsol": 22.5, "LDA": 21.3}, {"member": "n = 2 (Hf32O62)", "r²SCAN+rVV10": 21.1, "r²SCAN": 21.8, "PBEsol": 22.5, "LDA": 21.4}], "agreement": {"margin": 0.2, "all methods": {"on_each_member's_sign": {"agree": 3, "disagree": 0}, "on_each_pair's_order": {"agree": 0, "disagree": 0, "too_close_to_tell": 3}}, "r²SCAN against r²SCAN+rVV10": {"on_each_member's_sign": {"agree": 3, "disagree": 0}, "on_each_pair's_order": {"agree": 0, "disagree": 0, "too_close_to_tell": 3}, "mean_difference": 0.7, "mean_absolute_difference_as_percent_of_the_mean_size": 3.3, "mean_absolute_difference_in_changes_between_members_as_percent_of_their_mean_size": null}, "PBEsol against r²SCAN+rVV10": {"on_each_member's_sign": {"agree": 3, "disagree": 0}, "on_each_pair's_order": {"agree": 0, "disagree": 0, "too_close_to_tell": 3}, "mean_difference": 1.37, "mean_absolute_difference_as_percent_of_the_mean_size": 6.5, "mean_absolute_difference_in_changes_between_members_as_percent_of_their_mean_size": null}, "LDA against r²SCAN+rVV10": {"on_each_member's_sign": {"agree": 3, "disagree": 0}, "on_each_pair's_order": {"agree": 0, "disagree": 0, "too_close_to_tell": 3}, "mean_difference": 0.233, "mean_absolute_difference_as_percent_of_the_mean_size": 1.1, "mean_absolute_difference_in_changes_between_members_as_percent_of_their_mean_size": null}}}, {"quantity": "the polar phase's e33, in C/m²", "methods_and_checks": ["DFT, for one domain at 0 K, from structures that the learned potential PET-MAD proposed. Each functional has its own relaxations. Signs are for an axis along the polarisation, as counted from the fluorite structure. This quantity wasn't checked against measurements in HfO2 or ZrO2."], "members": [{"member": "n = 0 (Hf32O64)", "r²SCAN+rVV10": -1.4, "r²SCAN": -1.28, "PBEsol": -1.34, "LDA": -1.47}, {"member": "n = 1 (Hf32O63)", "r²SCAN+rVV10": -1.51, "r²SCAN": -1.37, "PBEsol": -1.44, "LDA": -1.59}, {"member": "n = 2 (Hf32O62)", "r²SCAN+rVV10": -1.65, "r²SCAN": -1.49, "PBEsol": -1.59, "LDA": -1.76}], "agreement": {"margin": 0.015, "all methods": {"on_each_member's_sign": {"agree": 3, "disagree": 0}, "on_each_pair's_order": {"agree": 3, "disagree": 0}}, "r²SCAN against r²SCAN+rVV10": {"on_each_member's_sign": {"agree": 3, "disagree": 0}, "on_each_pair's_order": {"agree": 3, "disagree": 0}, "mean_difference": 0.14, "mean_absolute_difference_as_percent_of_the_mean_size": 9.2, "mean_absolute_difference_in_changes_between_members_as_percent_of_their_mean_size": 16.0}, "PBEsol against r²SCAN+rVV10": {"on_each_member's_sign": {"agree": 3, "disagree": 0}, "on_each_pair's_order": {"agree": 3, "disagree": 0}, "mean_difference": 0.0633, "mean_absolute_difference_as_percent_of_the_mean_size": 4.2, "mean_absolute_difference_in_changes_between_members_as_percent_of_their_mean_size": 4.0}, "LDA against r²SCAN+rVV10": {"on_each_member's_sign": {"agree": 3, "disagree": 0}, "on_each_pair's_order": {"agree": 3, "disagree": 0}, "mean_difference": -0.0867, "mean_absolute_difference_as_percent_of_the_mean_size": 5.7, "mean_absolute_difference_in_changes_between_members_as_percent_of_their_mean_size": 16.0}}}, {"quantity": "the polar phase's d33 with its plane clamped, in pm/V", "methods_and_checks": ["DFT, for one domain at 0 K, from structures that the learned potential PET-MAD proposed. Each functional has its own relaxations. Signs are for an axis along the polarisation, as counted from the fluorite structure. This quantity wasn't checked against measurements in HfO2 or ZrO2."], "members": [{"member": "n = 0 (Hf32O64)", "r²SCAN+rVV10": -1.78, "r²SCAN": -1.98, "PBEsol": -1.74, "LDA": -1.45}, {"member": "n = 1 (Hf32O63)", "r²SCAN+rVV10": -1.64, "r²SCAN": -1.77, "PBEsol": -1.6, "LDA": -1.36}, {"member": "n = 2 (Hf32O62)", "r²SCAN+rVV10": -1.68, "r²SCAN": -1.77, "PBEsol": -1.64, "LDA": -1.45}], "agreement": {"margin": 0.05, "all methods": {"on_each_member's_sign": {"agree": 3, "disagree": 0}, "on_each_pair's_order": {"agree": 1, "disagree": 0, "too_close_to_tell": 2}}, "r²SCAN against r²SCAN+rVV10": {"on_each_member's_sign": {"agree": 3, "disagree": 0}, "on_each_pair's_order": {"agree": 2, "disagree": 0, "too_close_to_tell": 1}, "mean_difference": -0.14, "mean_absolute_difference_as_percent_of_the_mean_size": 8.2, "mean_absolute_difference_in_changes_between_members_as_percent_of_their_mean_size": 78.6}, "PBEsol against r²SCAN+rVV10": {"on_each_member's_sign": {"agree": 3, "disagree": 0}, "on_each_pair's_order": {"agree": 2, "disagree": 0, "too_close_to_tell": 1}, "mean_difference": 0.04, "mean_absolute_difference_as_percent_of_the_mean_size": 2.4, "mean_absolute_difference_in_changes_between_members_as_percent_of_their_mean_size": 0.0}, "LDA against r²SCAN+rVV10": {"on_each_member's_sign": {"agree": 3, "disagree": 0}, "on_each_pair's_order": {"agree": 1, "disagree": 0, "too_close_to_tell": 2}, "mean_difference": 0.28, "mean_absolute_difference_as_percent_of_the_mean_size": 16.5, "mean_absolute_difference_in_changes_between_members_as_percent_of_their_mean_size": 71.4}}}, {"quantity": "the tetragonal phase's static permittivity normal to the film, with its fourfold axis at about 55° to the film's normal", "methods_and_checks": ["DFT, for one domain at 0 K, from structures that the learned potential PET-MAD proposed. Each functional has its own relaxations. Against measurements, the static permittivity of stress-free cells in r²SCAN+rVV10 had errors of −31 to +145% (8 values) in HfO2 and its alloys and −11 to +27% (6 values) in ZrO2 and its alloys."], "members": [{"member": "n = 0 (Hf32O64)", "r²SCAN+rVV10": 99.1, "r²SCAN": 168.5, "PBEsol": 103.1, "LDA": 62.5}, {"member": "n = 1 (Hf32O63)", "r²SCAN+rVV10": 91.5, "r²SCAN": 153.3, "PBEsol": 99.7, "LDA": 61.9}, {"member": "n = 2 (Hf32O62)", "note": "In r²SCAN the tetragonal cell has distorted with the cell's own period, and only 42% of the Hf and Zr that could have eight bonds keep them. That can halve its permittivity. The other methods are in a less distorted form.", "r²SCAN+rVV10": 51.7, "r²SCAN": 31.5, "PBEsol": 48.5, "LDA": 70.2}], "agreement": {"margin": 0.6, "all methods": {"on_each_member's_sign": {"agree": 3, "disagree": 0}, "on_each_pair's_order": {"agree": 0, "disagree": 2, "too_close_to_tell": 1}}, "r²SCAN against r²SCAN+rVV10": {"on_each_member's_sign": {"agree": 3, "disagree": 0}, "on_each_pair's_order": {"agree": 3, "disagree": 0}, "mean_difference": 37.0, "mean_absolute_difference_as_percent_of_the_mean_size": 62.5, "mean_absolute_difference_in_changes_between_members_as_percent_of_their_mean_size": 189.0}, "PBEsol against r²SCAN+rVV10": {"on_each_member's_sign": {"agree": 3, "disagree": 0}, "on_each_pair's_order": {"agree": 3, "disagree": 0}, "mean_difference": 3.0, "mean_absolute_difference_as_percent_of_the_mean_size": 6.4, "mean_absolute_difference_in_changes_between_members_as_percent_of_their_mean_size": 24.1}, "LDA against r²SCAN+rVV10": {"on_each_member's_sign": {"agree": 3, "disagree": 0}, "on_each_pair's_order": {"agree": 0, "disagree": 2, "too_close_to_tell": 1}, "mean_difference": -15.9, "mean_absolute_difference_as_percent_of_the_mean_size": 35.0, "mean_absolute_difference_in_changes_between_members_as_percent_of_their_mean_size": 116.2}}}, {"quantity": "the monoclinic phase's static permittivity normal to the film, with its long axis (when stress-free) at about 55° to the film's normal, its twofold axis at about 55° to the film's normal and the normal within its acute angle", "methods_and_checks": ["DFT, for one domain at 0 K, from structures that the learned potential PET-MAD proposed. Each functional has its own relaxations. Against measurements, the static permittivity of stress-free cells in r²SCAN+rVV10 had errors of −31 to +145% (8 values) in HfO2 and its alloys and −11 to +27% (6 values) in ZrO2 and its alloys."], "members": [{"member": "n = 0 (Hf32O64)", "note": "In r²SCAN+rVV10, r²SCAN and LDA the monoclinic cell lies 25 to 27% of the way from the pure phase to the tetragonal phase, so its permittivity can be far from an undistorted one's.", "r²SCAN+rVV10": 20.1, "r²SCAN": 20.7, "PBEsol": 20.8, "LDA": 19.6}, {"member": "n = 1 (Hf32O63)", "note": "In every method the monoclinic cell lies 25 to 28% of the way from the pure phase to the tetragonal phase, so its permittivity can be far from an undistorted one's.", "r²SCAN+rVV10": 19.7, "r²SCAN": 20.3, "PBEsol": 20.5, "LDA": 19.4}, {"member": "n = 2 (Hf32O62)", "note": "In every method the monoclinic cell lies 25 to 29% of the way from the pure phase to the tetragonal phase, so its permittivity can be far from an undistorted one's.", "r²SCAN+rVV10": 19.9, "r²SCAN": 20.4, "PBEsol": 20.8, "LDA": 19.8}], "agreement": {"margin": 0.2, "all methods": {"on_each_member's_sign": {"agree": 3, "disagree": 0}, "on_each_pair's_order": {"agree": 0, "disagree": 0, "too_close_to_tell": 3}}, "r²SCAN against r²SCAN+rVV10": {"on_each_member's_sign": {"agree": 3, "disagree": 0}, "on_each_pair's_order": {"agree": 1, "disagree": 0, "too_close_to_tell": 2}, "mean_difference": 0.567, "mean_absolute_difference_as_percent_of_the_mean_size": 2.8, "mean_absolute_difference_in_changes_between_members_as_percent_of_their_mean_size": 25.0}, "PBEsol against r²SCAN+rVV10": {"on_each_member's_sign": {"agree": 3, "disagree": 0}, "on_each_pair's_order": {"agree": 1, "disagree": 0, "too_close_to_tell": 2}, "mean_difference": 0.8, "mean_absolute_difference_as_percent_of_the_mean_size": 4.0, "mean_absolute_difference_in_changes_between_members_as_percent_of_their_mean_size": 50.0}, "LDA against r²SCAN+rVV10": {"on_each_member's_sign": {"agree": 3, "disagree": 0}, "on_each_pair's_order": {"agree": 0, "disagree": 0, "too_close_to_tell": 3}, "mean_difference": -0.3, "mean_absolute_difference_as_percent_of_the_mean_size": 1.5, "mean_absolute_difference_in_changes_between_members_as_percent_of_their_mean_size": 100.0}}}]}